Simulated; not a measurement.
{"formula": "Ba3CdTa2O9", "space_group": "P-3m1", "property": "doping limits", "method": {"name": "r²SCAN supercells of the charged native defects, at one k-point, corrected for their size, and set against HSE06's band edges", "program": "VASP 6.6.1, with our DFT code for the band edges and the permittivity, and pydefect 0.10.1 for the correction", "known_error": "Where two crystals' limits differed by 0.75 eV or more, the one with the lower value had reached the higher measured carrier density in 26 of 26 p-type pairs, mostly against three oxides, and 36 of 47 n-type ones, and in wide gaps the limits can be too hopeful by 0.7 eV or more."}, "notes": ["The limits are from vacancies of Ba, Cd, Ta and O; interstitial Ba, Cd, Ta and O; the antisites O on Ba, O on Cd, O on Ta, Ba on O, Cd on O, Ta on O, Ta on Ba, Ta on Cd and Cd on Ta. Net charges are in brackets, with any spin. With its electrons paired, each is taken at its usual charges, or, if it has none, at growing charges of both signs, up to one that is too great for it, and beyond 4 only as far as its ions' full charges lead. Unpaired electrons are tried where one of those states has a level for them. A listed state needn't be the defect's stable one anywhere in the gap, and at a high charge may include carriers that the host traps beside it. The supercell has 90 atoms, and its images lie 10.2 Å apart. There, at one mean-value k-point, away from Γ, VASP relaxed 126 defect structures with PBEsol, and then, with r²SCAN, each defect's best at each charge that it held. A relaxation stops, often at its first step in the second functional, once it is predicted to gain under 4 meV more in the first or 8 meV in the second, and that gain is counted. One that runs out of steps may have up to 50 meV left. The size correction (after Kumagai and Oba) uses a static permittivity of 32 to 52 by axis.", "A limit is the Fermi level at which the first of these native defects costs nothing, and says nothing of whether a dopant dissolves or is shallow.", "The remaining notes are on the crystal's structure and ground state.", "In a wide-gap oxide of Ti, V, Nb, Ta, Mo or W, the gap in r²SCAN is typically 0 to 15% below the measured edge of absorption, by our tests.", "With spin–orbit coupling a gap in r²SCAN is usually too narrow, so it needn't be nearer the real one than the gap without."], "values": {"host_band_gap_eV": 5.09, "p_type_limit_above_valence_band_eV": 1.75, "n_type_limit_below_conduction_band_eV": 1.35, "growth_for_these_limits": "the best for each doping"}, "structure": {"cell": {"a": 5.885, "c": 7.273}, "sites": [["Ba", "1a", 0, 0, 0], ["Ba", "2d", "1/3", "2/3", 0.3369], ["Cd", "1b", 0, 0, 0.5], ["Ta", "2d", "1/3", "2/3", 0.832], ["O", "3e", 0.5, 0, 0], ["O", "6i", 0.1767, 0.8233, 0.6864]], "relaxed_in": "r²SCAN", "starting_structure": "a calculated one from the Materials Project"}, "ground_state": {"method": "r²SCAN", "program": "our DFT code", "energy_above_hull_meV_per_atom": 0, "magnetic_order": "none"}, "notes_on_the_results": {"notes": ["Aligned by the mean electrostatic potential, HSE06's valence-band top lies 0.74 eV below r²SCAN's, and its conduction-band bottom 0.28 eV above r²SCAN's, whose gap is 4.07 eV with the supercell's settings. These values leave out spin–orbit coupling, which narrows the ground state's gap by 0.14 eV. HSE06 can make a gap this wide too narrow, and both limits too hopeful. In our tests the limits were up to 0.7 eV too hopeful in main-group oxides and nitrides, and the gaps fell shortest in salts, while those of titanates and a tantalate were about right. The chemical potentials are bounded by the crystal's competing phases, calculated in our DFT code with r²SCAN at 0 K, and by O₂ at 1000 K and 1 bar, with free energies from CODATA and the NIST-JANAF tables. Any lower form of its own formula is ignored.", "p-type limit: 1.75 eV, counted from the valence-band top into the gap. With the Fermi level there, Ta on Cd (3+) costs nothing. This is in the growth that favours p-type doping most, with chemical potentials, counted from the elements at 0 K, of −4.42 eV for Ba, −1.59 eV for Cd, −10.59 eV for Ta and −1.10 eV for O, in equilibrium with O₂ gas at 1000 K and 1 bar, solid Ba₂CdO₃ (structure by analogy) and solid BaCdO₂ from the Materials Project.", "In that growth, with the Fermi level at the valence-band top, the formation energies, in the order in which the donors would pin it, are −5.24 eV for Ta on Cd (3+), −2.64 eV for the O vacancy (2+), −1.35 eV for Cd on O (4+), −0.66 eV for Ta on Cd (2+, spin 1/2), −1.95 eV for Ta on O (7+), −0.40 eV for Ba on O (4+), 0.33 eV for interstitial Ta (5+), 0.51 eV for Ta on O (6+, spin 1/2), 0.93 eV for Cd on O (3+, spin 1/2), 1.00 eV for Ta on Ba (3+), 1.00 eV for interstitial Cd (2+), 2.97 eV for interstitial Ta (4+, spin 1/2), 3.98 eV for Ta on O (5+), 0.82 eV for the O vacancy (+, spin 1/2), 3.60 eV for Ba on O (3+, spin 1/2), 2.87 eV for Cd on O (2+), 2.96 eV for O on Cd (2+), 7.09 eV for Ta on O (4+, spin 1/2), 3.76 eV for interstitial Ba (2+), 4.77 eV for Ta on Ba (2+, spin 1/2), 10.48 eV for Ta on O (3+), 3.63 eV for O on Cd (+, spin 1/2), 9.18 eV for Ba on O (2+), 5.23 eV for interstitial Cd (+, spin 1/2), 5.24 eV for O on Ba (+, spin 1/2), 7.16 eV for Cd on O (+, spin 1/2), 14.36 eV for Ta on O (2+, spin 1/2) and 18.63 eV for Ta on O (+, spin 1). For a lower form of Ba on O (2+) there is only a rough estimate from PBEsol, by which it would pin the Fermi level later. Ta on Cd (3+) has 6 O at 2.01 to 2.03 Å, where Cd had 6 O at 2.25 Å.", "n-type limit: 1.35 eV, counted from the conduction-band bottom into the gap. With the Fermi level there, the Cd vacancy (2−) costs nothing. This is in the growth that favours n-type doping most, with chemical potentials, counted from the elements at 0 K, of −2.55 eV for Ba, 0.00 eV for Cd, −4.50 eV for Ta and −3.26 eV for O, in equilibrium with elemental Cd, solid Ba₄Ta₂O₉ from the Materials Project and solid Ba₅Ta₄O₁₅ from the Materials Project.", "In that growth, with the Fermi level at the conduction-band bottom, the formation energies, in the order in which the acceptors would pin it, are −2.70 eV for the Cd vacancy (2−), −1.72 eV for the Ba vacancy (2−), −2.57 eV for Cd on Ta (3−), −3.07 eV for O on Cd (4−), −3.82 eV for the Ta vacancy (5−), −2.03 eV for O on Ba (4−), −1.16 eV for the Ta vacancy (4−, spin 1/2), −0.34 eV for interstitial O (2−), −0.42 eV for O on Cd (3−, spin 1/2), −0.11 eV for O on Ta (7−), 0.32 eV for O on Ba (3−, spin 1/2), 0.85 eV for O on Ta (6−, spin 1/2), 0.71 eV for O on Ta (5−), 0.48 eV for Cd on Ta (2−, spin 1/2), 2.79 eV for O on Ta (4−, spin 1/2), 1.75 eV for O on Cd (2−), 2.73 eV for O on Ba (2−), 4.99 eV for O on Ta (3−), 2.10 eV for interstitial O (−, spin 1/2), 7.11 eV for Cd on O (2−), 7.22 eV for O on Ta (2−, spin 1/2), 13.44 eV for Ta on O (3−), 5.56 eV for O on Cd (−, spin 1/2), 6.58 eV for O on Ba (−, spin 1/2), 13.52 eV for Ta on O (2−, spin 1/2), 7.27 eV for Cd on O (−, spin 1/2), 10.33 eV for O on Ta (−) and 13.89 eV for Ta on O (−). Where a defect costs more at a greater charge, by these energies it never takes that charge with the Fermi level in the gap. Around the Cd vacancy (2−), its 6 nearest O (at first 2.25 Å away) move about 0.05 Å outwards.", "O on Ba (2+), O on Cd (4+), O on Cd (3+) and O on Ta (+) are left out, since each doesn't hold that charge here, and takes electrons from the valence band or from distant atoms. Ba on O (2−), Ba on O (−), Cd on O (4−) and Cd on O (3−) are left out, since each doesn't hold that charge here, and gives electrons to the conduction band or to distant atoms. Whether a defect holds a charge was tested only in PBEsol or r²SCAN, so a state that is left out might be held with the Fermi level between r²SCAN's band edge and HSE06's."]}, "run_times": {"this_property": ["Our DFT code, r²SCAN single point (15 atoms, 4×4×4 k-mesh): 4 s on 4 vCPUs (AMD EPYC 9R45).", "Our DFT code, HSE06 single point with band energies (15 atoms, 36 k-points, bands at 3 k-points): 76 s on 16 vCPUs (Intel Xeon).", "Our DFT code, r²SCAN single point with band energies (15 atoms, 100 k-points, bands at 4 k-points): 16 s on 4 vCPUs (Intel Xeon).", "Our DFT code, r²SCAN DFPT Γ-point phonons, permittivity and Born charges with their ground state (15 atoms, 4×4×4 k-mesh, further k-points of its own for the field's response): 34 s on 16 vCPUs (AMD EPYC).", "pydefect, finite-size charge corrections, 183 runs: 1 to 4 s each on 4 vCPUs, summing to 6.9 min.", "Its runs, timed or not, include those on the perfect crystal, and any on an element, but not those behind its hull of competing phases."]}}